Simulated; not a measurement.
{"formula": "V3Pd13", "space_group": "Amm2", "property": "orbital make-up of the electronic states", "method": {"name": "r²SCAN, with Löwdin's projections of the states", "program": "our DFT code", "known_error": "In our tests on 61 crystals, our DFT code and VASP agreed within 0.05 eV on a centre and 1 point on a share nine times in ten, but another choice of orbitals often changes a share by 10 to 60% of itself, and typically moves a centre by 0.1 eV, or by 0.3 for an early metal's d and 0.7 for a metal's p."}, "notes": ["Our DFT code projects the states on free atoms' orbitals, made orthogonal by Löwdin's method, and our own script averages over energy, so counts and shares are approximate.", "A shell's centre is the mean energy of the middle 80% of its filled states, over all its element's atoms, and its marks are the means around their 10% and 90% points. Its count includes its share of the bonds, so a formally empty shell has one too.", "Energies are from the Fermi level, and states are counted down to −12 eV, or −17 for V 3d. A shell may have gaps between its marks, so its centre is a mean and needn't be a level. Weight in a distant band can pull a mark far out, and the centre too.", "Densities of states are of both spins, and are converged to about 5%, except beside narrow peaks and in dips. Those at the Fermi level are averaged over about 0.1 eV, so beside a steep edge they take in its tail.", "The rest of the states lies in shells that aren't named, such as most elements' outer s, or in no orbital, as between the atoms. Most metals' empty p shells aren't projected on, so their neighbours' counts and shares take in part of that weight.", "The remaining notes are on the crystal's structure and ground state.", "r²SCAN can give a metal moments that are too large, or that the real one lacks, and can choose the wrong order."], "caution": "The crystal's structure or ground state is in some doubt; see the notes after the results.", "structure": {"cell": {"a": 7.746, "b": 7.698, "c": 7.862}, "sites": [["V", "2a", 0, 0, 0], ["V", "4c", 0.2588, 0, 0.2679], ["Pd", "2a", 0, 0, 0.5084], ["Pd", "2b", 0.5, 0, 0.0211], ["Pd", "2b", 0.5, 0, 0.5133], ["Pd", "4c", 0.2413, 0, 0.7653], ["Pd", "4d", 0, 0.2321, 0.2576], ["Pd", "4e", 0.5, 0.2463, 0.2663], ["Pd", "8f", 0.2459, 0.2439, 0.015]], "relaxed_in": "r²SCAN", "starting_structure": "a calculated one from the Alexandria database"}, "values": {"filled_shells": {"V 3d": {"electrons_per_atom": 3.6, "centre_eV": -2.03, "lower_mark_eV": -4.7, "upper_mark_eV": -0.2}, "Pd 4d": {"electrons_per_atom": 9.3, "centre_eV": -2.95, "lower_mark_eV": -4.9, "upper_mark_eV": -0.9}}, "states_at_the_fermi_level_per_eV_per_atom": 0.73, "mean_states_per_eV_per_atom_in_ranges_from_the_fermi_level": {"−1.5 to 0 eV": 1.3, "−0.3 to 0 eV": 0.98, "0 to 0.3 eV": 0.64, "0 to 1.5 eV": 0.75}, "shares_at_the_fermi_level_percent": {"Pd 4d": 52, "V 3d": 36, "the rest": 12}, "states_at_the_fermi_level_per_eV_per_atom_of_its_element": {"V 3d": 1.42, "Pd 4d": 0.47}}, "ground_state": {"method": "r²SCAN", "program": "our DFT code", "energy_above_hull_meV_per_atom": 21, "magnetic_order": "antiferromagnetic", "kind_of_order_is_decided_in_this_method": false}, "notes_on_the_results": {"notes": ["Within 1.5 eV of the Fermi level the density of states, per eV and atom and averaged over about 0.1 eV, is highest (1.58) at −1.35 eV. Within 1.5 eV of the Fermi level it is lowest (0.62) at +0.20 eV.", "The remaining notes are on the crystal's structure and ground state.", "The magnetic order is undecided, since the lowest states are too close to rank with confidence."]}, "run_times": {"this_property": ["Our DFT code, r²SCAN single point with density of states (32 atoms, 147 k-points, 720-point k-mesh for the density of states, spin-polarised): 11 min on 16 vCPUs (AMD EPYC)."]}}